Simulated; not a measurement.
{"formula": "TaV2Mn3", "space_group": "P4/mmm", "property": "optical response and colour of a metal", "method": {"name": "r²SCAN", "program": "dft", "known_error": "In our tests on 21 metals, its reflectance near 633 nm missed the measured one by 4 percentage points in the median, but by 19 to 28 in copper, TiN and AuAl₂, and in an earlier test by 38 in VN."}, "notes": ["The spectrum is that of independent particles, without local fields or spin–orbit coupling. The free electrons' damping isn't calculated, but taken as 0.1 eV. The transitions between bands are smeared by 0.1 eV, and their lifetimes, which would smooth peaks and dips, are left out.", "A reflectance is a flat surface's at normal incidence, and the colour is that of its mirror reflection in daylight. They and ε are means over polarisations. The film is free-standing and has that mean ε, and the sunlight is AM1.5G. The sphere is far smaller than the wavelength, and a value for a range is a mean over photon energy.", "These are the figures of the magnetic order that is given, and can change much with that order. The plasma energy and colour can be far off if the moments are false.", "The lowest plasmon is taken as the first energy at which ε₁ rises through zero with an ε₂ under 2, or under 5 if that zero is sharp. The strongest peak of energy loss can lie far higher. Over 8 eV ε₁ often grazes zero, so the plasmon can be many eV wide, and another zero could have counted. Its energy hasn't been tested against measurement.", "The remaining notes are on the crystal's structure and ground state.", "r²SCAN can give a metal moments that are too large, or that the real one lacks, and can choose the wrong order.", "r²SCAN's large moments on V made several metals' volumes over 5% too large in our tests."], "structure": {"cell": {"a": 2.955, "c": 9.58}, "sites": [["Ta", "1a", 0, 0, 0], ["V", "2g", 0, 0, 0.3415], ["Mn", "1d", 0.5, 0.5, 0.5], ["Mn", "2h", 0.5, 0.5, 0.1905]], "relaxed_in": "r²SCAN", "starting_structure": "a calculated one from the Alexandria database"}, "values": {"unscreened_plasma_energy_of_free_electrons_eV": 2.58, "least_unscreened_plasma_energy_over_polarisations_eV": 1.3, "polarisation_of_plasmon_and_onset": "across c", "lowest_plasmon_eV": 9.54, "interband_onset_eV": null, "reflectance_percent": {"450 nm": 53, "550 nm": 57, "633 nm": 55, "650 nm": 56}, "permittivity_at_633_nm": {"ε1": 5.5, "ε2": 26}, "interband_ε2": {"0.5 eV": 76, "0.75 eV": 54, "1 eV": 34, "1.25 eV": 32, "1.5 eV": 33, "2 eV": 26, "3 eV": 20, "5 eV": 11}, "colour_CIELAB": {"L*": 79, "a*": -1, "b*": 3, "C*": 3}, "sunlight_absorbed_by_an_opaque_piece_percent": 42, "daylight_through_a_10_nm_film_percent": 17, "width_of_hyperbolic_range_eV": 0.0, "absorption_of_a_small_sphere_in_water_um2_per_um3": {"400 to 700 nm": 11, "700 to 1350 nm": 3.7}, "mean_interband_ε2_from_800_to_2500_nm": 44}, "ground_state": {"method": "r²SCAN", "program": "dft", "energy_above_hull_meV_per_atom": 40, "magnetic_order": "antiferromagnetic"}, "notes_on_the_results": {"notes": ["The free electrons' plasma energy is 2.58 eV (3.0 across c and 1.3 along c). The plasmon is given for light polarised across c, where the crystal conducts best. That polarisation's ε₁ first rises through zero at 0.58 eV, but with an ε₂ of 56 that is too damped to count as a plasmon. The lowest zero that is sharp, or has little loss, is the plasmon at 9.54 eV.", "For light polarised across c, the ε₂ of the transitions between bands is already over 1 at 0.3 eV, the lowest energy that is looked at, so no onset is given. A clear window, in which it stays under 1 just above the plasmon, is looked for only where the plasmon lies under 5 eV.", "The absorption of a small sphere of it in water has no strong, clear peak between 0.5 and 5 eV, but rises to 46 μm² per μm³ by 5 eV. The sphere's plasmon needs ε₁ near −3.5 and a small ε₂.", "From 0.66 eV to 1.05 eV, ε₁ is negative for one polarisation and positive for another, and that is the widest of several such stretches. But to count as hyperbolic it has to be larger in size than ε₂ in both, and no such range is 0.05 eV wide. Within that stretch it comes nearest at 0.90 eV, where ε is 13 + 34i across c and −13 + 37i along c."]}, "run_times": {"this_property": ["r²SCAN single point with independent-particle optics (12 atoms, 512 k-points, 128-point k-mesh for the optics, 200 bands, k·p interpolation between the k-points, spin-polarised): 97 s on 16 vCPUs (AMD EPYC)."]}}